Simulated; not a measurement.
{"formula": "PdPt3Cu2", "space_group": "Fddd", "property": "Bader charges", "method": {"name": "r²SCAN, with Bader's analysis of the density", "program": "our DFT code", "known_error": "In our tests on over 100 crystals, our DFT code's and VASP's mean charges of an element differed by 0.01 e in the median, and by about 0.3 e at most, in perchlorates, where our DFT code's match a calculation with all the electrons."}, "notes": ["A Bader charge is not an oxidation state: in a salt it's usually smaller, and in an alloy it also counts how the atoms share the space.", "Our own script averages the atoms' charges, and gives any maximum of the density on a bond between two like atoms of a non-metal or metalloid to those atoms.", "Electrons between the atoms, as in an electride, count as an atom's unless the density has a maximum there.", "The values leave out spin–orbit coupling."], "caution": "The crystal's structure or ground state is in some doubt; see the notes after the results.", "values": {"mean_charges_e": {"Pd": -0.04, "Pt": -0.24, "Cu": 0.38}, "mean_basin_volumes_Å3": {"Pd": 14.7, "Pt": 16.3, "Cu": 10.6}}, "structure": {"origin_choice": 2, "cell": {"a": 5.439, "b": 7.665, "c": 16.276}, "sites": [["Pd", "8a", 0.125, 0.125, 0.125], ["Pt", "8b", 0.125, 0.125, 0.625], ["Pt", "16g", 0.125, 0.125, 0.4608], ["Cu", "16g", 0.125, 0.125, 0.292]], "relaxed_in": "r²SCAN", "starting_structure": "a calculated one from the Alexandria database"}, "ground_state": {"method": "r²SCAN", "program": "our DFT code", "energy_above_hull_meV_per_atom": 24, "magnetic_order": "none"}, "notes_on_the_results": {"notes": ["The remaining notes are on the crystal's structure and ground state.", "Another structure of this formula, one from OQMD in space group P-3m1, lies 17 meV per atom below the crystal."]}, "run_times": {"this_property": ["Our DFT code, r²SCAN single point with Bader charges (12 atoms, 504 k-points): 86 s on 4 vCPUs (Intel Xeon)."]}}